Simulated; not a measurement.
{"formula": "CsCaMnCl5", "space_group": "C2/c", "property": "relaxed structure and formation energy", "method": {"name": "r²SCAN+U+rVV10 (U = 1.7 eV on Mn)", "program": "dft", "known_error": "On oxides and halides with a U in our tests, it missed measured formation enthalpies by 0.03 eV per atom and volumes by 2% on average. Its competing phases and elements may have used any of our builds. Put on one zero, their energies agreed within 0.13 meV per atom in nine of ten, but about one magnetic run in fifty ended in another state."}, "notes": ["A learned potential took the relaxation's first steps, and DFT finished it. No distortion of lower symmetry was looked for, except any that an order of spins or orbitals brings, so the crystal may be unstable against one.", "The hull is built from a list of measured and predicted phases of these elements, in the same method. Most of those were relaxed by a learned potential and then loosely by DFT, which in a few left the potential's cell as it was.", "The energies of the metals with a U, and of O₂, F₂ and Cl₂, each have a shift that is fitted to measured formation enthalpies.", "A label such as Cl1 counts that element's sites, in the structure's order.", "The formation energy is relative to bcc Cs, fcc Ca, Mn's fitted energy and Cl₂'s fitted energy.", "Our list of phases has no other structure of this formula, so none was compared.", "In our tests on five chlorides and bromides, the gap in r²SCAN with a U was up to 1.5 eV too narrow.", "r²SCAN+U+rVV10 can choose the wrong magnetic order, or give one to a crystal that really has none."], "caution": "Some of these results are doubtful; see the notes after them.", "structure": {"cell": {"a": 9.048, "b": 12.349, "c": 9.78, "beta": 112.01}, "sites": [["Cs", "4e", 0, 0.3455, 0.25], ["Ca", "4a", 0, 0, 0], ["Mn", "4e", 0, 0.6874, 0.25], ["Cl", "4e", 0, 0.0755, 0.25], ["Cl", "8f", 0.1054, 0.2051, 0.6069], ["Cl", "8f", 0.1889, 0.4227, 0.9349]], "relaxed_in": "r²SCAN+U+rVV10 (U = 1.7 eV on Mn)", "before_relaxation": {"source": "a calculated one from the Alexandria database", "space_group": "C2/c", "cell": {"a": 9.303, "b": 12.569, "c": 10.066, "beta": 113.16}, "sites": [["Cs", "4e", 0, 0.3386, 0.25], ["Ca", "4a", 0, 0, 0], ["Mn", "4e", 0, 0.6874, 0.25], ["Cl", "4e", 0, 0.0689, 0.25], ["Cl", "8f", 0.0964, 0.2056, 0.6089], ["Cl", "8f", 0.1874, 0.4261, 0.9195]]}}, "values": {"formation_energy_eV_per_atom": -2.191, "energy_above_hull_meV_per_atom": 73, "band_gap_eV": 4.87, "gap_is_direct": true, "least_direct_gap_eV": 4.87, "density_g_per_cm3": 2.66, "volume_Å3_per_atom": 31.66, "magnetic_order": "ferromagnetic", "kind_of_order_is_decided_in_this_method": false, "net_moment_μB_per_formula_unit": 5.0, "dimensions_of_bonding": 3, "is_polar": false, "nearest_neighbours_Å": {"Mn–Cl": 2.37, "Ca–Cl": 2.62, "Cs–Cl": 3.33}, "neighbours": {"Cs": "9 Cl (7 at 3.33 to 3.69 and 2 at 4.16 Å)", "Ca": "6 Cl (2 at 2.62, 2 at 2.77 and 2 at 2.81 Å) [CaCl₆ octahedron, angles 85 to 95°]", "Mn": "4 Cl (2 at 2.37 and 2 at 2.39 Å) [MnCl₄ tetrahedron, angles 102 to 116°]", "Cl1": "2 Ca at 2.62 Å (138° apart) and 1 Cs at 3.33 Å", "Cl2": "1 Mn at 2.37 Å, 1 Ca at 2.77 Å and 2 Cs at 3.37 and 3.69 Å", "Cl3": "1 Mn at 2.39 Å, 1 Ca at 2.81 Å and 2 Cs at 3.47 and 4.16 Å"}, "lowest_mixture_of_other_formulas": [{"formula": "CsMnCl3", "space_group": "R-3m", "share_of_atoms": 0.625, "formation_energy_eV_per_atom": -1.982}, {"formula": "CaCl2", "space_group": "Pbca", "share_of_atoms": 0.375, "formation_energy_eV_per_atom": -2.734, "structure_is_by_analogy": true}], "energy_above_that_mixture_meV_per_atom": 73}, "notes_on_the_results": {"notes": ["The lowest orders that were compared lie within 1 meV per magnetic atom of each other, so in this method the crystal would order only below about 10 K, if at all, unless other pairs of spins couple more strongly.", "Through its 6 Cl, Ca shares corners with 2 Ca (Ca–Cl–Ca 138°) and 4 Mn. Through its 4 Cl, Mn shares corners with 4 Ca. That count leaves out Cs.", "The CaCl₂ in the mixture lies 10 meV per atom below a measured form, which is in space group Pnnm (COD 1011280).", "The magnetic order is undecided, since the lowest states are too close to rank with confidence.", "The gap depends on the order: in r²SCAN+U+rVV10 and on the same k-points, another state, with opposed spins and no net moment, has a gap that is 0.26 eV wider.", "Occupations of the d shells' natural orbitals, out of 1 for each spin, with U = 1.7 eV on Mn: Mn, majority 1.00 × 3, 0.99 × 2 and minority 0.08, 0.07, 0.06, 0.04, 0.03.", "The band gap is direct, at Γ. Both edges of the gap belong to the majority spin."]}, "run_times": {"relaxation_and_ground_state": ["The learned potential PET-OMat, first guess at the structure, which DFT may not use (16 atoms): 9 s on 4 vCPUs (Intel Xeon).", "r²SCAN+U+rVV10 single point, 15 runs (spin-polarised): from 4 s (16 atoms, 24 k-points, light settings) to 24 s (16 atoms, 84 k-points) on 16 vCPUs, summing to 2.9 min.", "r²SCAN+U+rVV10 relaxation (16 atoms, 3×3×3 k-mesh, spin-polarised, 5 steps): 8 s on 16 vCPUs (AMD EPYC).", "r²SCAN+U+rVV10 single point with band energies, 2 runs (16 atoms, 84 k-points, spin-polarised): 11 s (bands at 5 k-points) and 39 s (bands at 56 k-points) on 16 vCPUs.", "Together these used 63 vCPU-minutes."]}}